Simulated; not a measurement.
{"formula": "Cs2Mn3PuF12", "space_group": "C2/m", "property": "electric field gradients and quadrupole couplings", "method": {"name": "r²SCAN+U (U = 1.7 eV on Mn and 1 eV on Pu)", "program": "dft", "known_error": "In our tests on 74 crystals, none a known magnet or with a U, 83 quadrupole couplings lay typically 10% from the measured ones, but small ones can be far off, and in four salts with nearly degenerate d orbitals Fe's Mössbauer splittings were mostly 1.6 to 3 times too large."}, "notes": ["The gradients are for atoms at rest. Vzz is the tensor's principal value of largest size. A coupling is the size of eQVzz/h, for the isotope's tabulated quadrupole moment Q (Stone, IAEA, INDC(NDS)-0833, 2021). A site's number counts its element's sites in the structure's order.", "Spin–orbit coupling is left out, which can move the gradients at and beside Pu. In our tests it moved some heavy elements' by next to nothing, and Bi's in Bi₂Se₃ by over half.", "The gradients are those of the magnetic state, whose order, uneven filling of the orbitals or slight distortion can give a site a gradient or an asymmetry that the structure's symmetry forbids. Where it makes a site's atoms differ, the largest is given. An NQR line leaves out the hyperfine field of that order, which would split it.", "The remaining notes are on the crystal's structure and ground state.", "r²SCAN+U can choose the wrong magnetic order, or give one to a crystal that really has none."], "caution": "Some of these results are doubtful; see the notes after them.", "structure": {"cell": {"a": 13.331, "b": 7.654, "c": 7.726, "beta": 123.93}, "sites": [["Cs", "4i", 0.3724, 0, 0.6748], ["Mn", "2a", 0, 0, 0], ["Mn", "4e", 0.25, 0.25, 0], ["Pu", "2c", 0, 0, 0.5], ["F", "4i", 0.0952, 0, 0.3311], ["F", "4i", 0.3041, 0, 0.0381], ["F", "8j", 0.1019, 0.1921, 0.9957], ["F", "8j", 0.1444, 0.207, 0.6678]], "relaxed_in": "r²SCAN+U (U = 1.7 eV on Mn and 1 eV on Pu)", "starting_structure": "a calculated one from the Alexandria database"}, "values": {"sites": {"Cs": {"Vzz_1e21_V_per_m2": -1.16, "asymmetry": 0.58, "isotope": "133Cs", "quadrupole_coupling_size_MHz": 0.096, "highest_NQR_line_MHz": 0.02}, "Mn1": {"Vzz_1e21_V_per_m2": 1.35, "asymmetry": 0.27, "Vzz_axis": "at 62° to its shortest bond (to F)", "isotope": "55Mn", "quadrupole_coupling_size_MHz": 10.8, "highest_NQR_line_MHz": 3.19}, "Mn2": {"Vzz_1e21_V_per_m2": 1.45, "asymmetry": 0.69, "Vzz_axis": "at 75° to its shortest bond (to F)", "isotope": "55Mn", "quadrupole_coupling_size_MHz": 11.6, "highest_NQR_line_MHz": 3.22}, "Pu": {"Vzz_1e21_V_per_m2": null}, "F1": {"Vzz_1e21_V_per_m2": 3.87, "asymmetry": 0.58}, "F2": {"Vzz_1e21_V_per_m2": 8.38, "asymmetry": 0.15}, "F3": {"Vzz_1e21_V_per_m2": 7.9, "asymmetry": 0.12}, "F4": {"Vzz_1e21_V_per_m2": 3.34, "asymmetry": 0.67}}}, "ground_state": {"method": "r²SCAN+U", "program": "dft", "energy_above_hull_meV_per_atom": 44, "magnetic_order": "ferromagnetic", "kind_of_order_is_decided_in_this_method": false}, "notes_on_the_results": {"notes": ["In 10²¹ V/m², Vzz comes out as +49.5 (asymmetry 0.83) at Pu. That isn't given as a value, since the f shell may be partly filled, and this calculation can't be relied on for which of its orbitals are filled.", "By Löwdin's projections, Mn1's d orbitals hold 5.10 electrons, and dxy + dx²−y² − (dxz + dyz)/2 − dz² is −0.02, with z along the axis of Vzz; Mn2's d orbitals hold 5.09 electrons, and dxy + dx²−y² − (dxz + dyz)/2 − dz² is −0.09, with z along the axis of Vzz. These counts move charge from anions to cations, so they compare only between sites with like neighbours, and to about 0.03 electron. A positive imbalance makes Vzz more positive, but uneven p orbitals, which aren't counted, often outweigh it.", "At Cs, F1, F2, F3 and F4, a coarser mesh of k-points may change the gradient by up to a quarter, or by 0.04 × 10²¹ V/m² where it is small.", "Where the asymmetry is near 1, Vzz's sign and axis say little.", "The remaining notes are on the crystal's structure and ground state.", "The crystal's relaxation began in space group R-3m with 18 atoms in the primitive cell, and didn't keep that symmetry.", "The ground state's moments on plutonium are the spins alone, without the orbital moments that spin–orbit coupling brings. The real moments on plutonium, and their order, may be quite different, or they may vanish.", "The magnetic order is undecided, since the lowest states are too close to rank with confidence.", "The electrons with a U may settle in several states, and this is the lowest that a search found in this cell. An order of f orbitals can distort a crystal far more here than it really does.", "The ground state's Fermi level lies about 0.6 eV below a gap of about 1.0 eV, with 1 hole between them for every 18 atoms.", "The crystal comes out as a metal with its U, which suits insulators: a U favours moments, and an order of charges or orbitals that would open a gap can be missed."]}, "run_times": {"this_property": ["r²SCAN+U single point with electric field gradients, 2 runs (18 atoms, spin-polarised): 2.3 min (300 k-points) and 4.2 min (576 k-points) on 16 vCPUs (Intel Xeon).", "r²SCAN+U single point (18 atoms, 320 k-points, spin-polarised): 4.5 min on 16 vCPUs (Intel Xeon).", "Together these used 2.9 vCPU-hours."]}}